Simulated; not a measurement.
{"formula": "NaCuPaSe3", "space_group": "Cmcm", "property": "refractive index and optical absorption", "method": {"name": "r²SCAN by independent particles, moved to HSE06's gap, without excitons, local fields, phonons or spin–orbit coupling", "program": "dft", "known_error": "We have no test on magnets, and in our tests on 54 other crystals with direct gaps over 1.2 eV, it missed the refractive index measured below the gap by 3% on average."}, "notes": ["Spin–orbit coupling, which is left out, splits a partly filled f shell, and may change the gap and this spectrum markedly.", "The onsets share the error of HSE06's gap. We have no test on such magnets, and in our tests on four magnetic dioxides of actinides HSE06 missed the measured gap by 0.3 eV on average.", "The remaining notes are on the crystal's structure and ground state.", "Few compounds of Pa have been made, so a missing competing phase is likelier than usual.", "A partly filled 5f shell has several states in r²SCAN, and a calculation can end in one that is up to 0.1 eV per atom above the lowest, with another gap and another ranking of the magnetic orders.", "r²SCAN puts the filled 5f levels of protactinium too high and the empty ones too low, so the real gap may be much wider than r²SCAN's.", "With spin–orbit coupling a gap in r²SCAN is usually too narrow, so it needn't be nearer the real one than the gap without.", "r²SCAN can choose the wrong magnetic order, or give one to a crystal that really has none."], "caution": "Some of these results are doubtful; see the notes after them.", "structure": {"cell": {"a": 4.101, "b": 13.461, "c": 10.784}, "sites": [["Na", "4c", 0, 0.2463, 0.25], ["Cu", "4c", 0, 0.5258, 0.25], ["Pa", "4a", 0, 0, 0], ["Se", "4c", 0, 0.9198, 0.25], ["Se", "8f", 0, 0.3633, 0.5726]], "relaxed_in": "r²SCAN", "starting_structure": "a calculated one from the Open Quantum Materials Database"}, "values": {"refractive_index_at_long_wavelengths": 2.44, "electronic_permittivity": 5.95, "refractive_index_at_589_nm": 2.64, "refractive_index_at_589_nm_by_polarisation": {"along a": 2.71, "along b": 2.43, "along c": 2.75}, "birefringence_at_long_wavelengths": 0.208, "birefringence_at_589_nm": 0.323, "abbe_number": null, "onset_of_direct_absorption_at_1_per_μm_eV": 2.3, "onset_above_band_gap_eV": 0.22, "onset_of_direct_absorption_at_10_per_μm_eV": 3.63, "direct_absorption_at_589_nm_per_μm": 0, "efficiency_of_an_ideal_solar_cell_0.5_μm_thick_by_direct_absorption_percent": 14.8}, "ground_state": {"method": "r²SCAN", "program": "dft", "energy_above_hull_meV_per_atom": 0, "magnetic_order": "antiferromagnetic"}, "notes_on_the_results": {"notes": ["Every transition is moved up by 1.36 eV, which makes the least direct gap 2.12 eV, as in HSE06. The band gap in HSE06 is 2.08 eV, and without phonons nothing is absorbed between the two.", "The transition across r²SCAN's least direct gap is forbidden or nearly so: its Kane energy 2|p|²/m is under 0.01 eV. The first transition at that point whose mean Kane energy is 1 eV or more lies 2.45 eV higher.", "Some polarisation reaches 1 per μm at 2.14 eV, and at 2.45 eV all of them do, a spread of 0.31 eV. By axis, it is first reached at 2.35 eV along a, 2.45 eV along b and 2.14 eV along c. In between, the strongest absorption falls back to 0.86 per μm, at 2.23 eV.", "Up to 9 eV, the mean ε₂, smoothed by 0.1 eV, has peaks of 0.70 at 2.5 eV, 7.4 at 5.0 eV and 6.4 at 6.6 eV.", "The mean index rises by 0.0266 from 656 to 486 nm, for an Abbe number of 61.6, which doesn't count, since the crystal absorbs at or near those wavelengths.", "Sunlight (AM1.5G) offers 12.9 mA/cm² above the band gap of 2.08 eV, of which a film 500 nm thick on a mirror, with no reflection at its front, absorbs 9.1. With only the radiative loss of a perfect absorber with that gap, a film's efficiency would be 14.8%. That is as uncertain as the absorption near the edge.", "The shift exceeds the gap that it corrects, so the strength of the absorption near the edge is uncertain. Where that absorption is strong, the index is uncertain too, even at long wavelengths. In a magnet one shift for all transitions is crude, and those within an ion's own shell, which colour many such crystals, are missing. With Pa, spin–orbit coupling could lower the edge by anything from almost nothing to about 1.2 eV, and no value from this spectrum is corrected for that. If p, d or f levels of Pa form a band edge, spin–orbit coupling mixes them, which can brighten a weak or forbidden transition, though not one that parity forbids, and can shrink the spread between polarisations. r²SCAN misplaces the f levels of Pa, so the transitions from or to them are unreliable.", "The remaining notes are on the crystal's structure and ground state.", "The ground state's moments on protactinium are the spins alone, without the orbital moments that spin–orbit coupling brings. The real moments on protactinium, and their order, may be quite different, or they may vanish.", "The ground state's band edges weren't searched for again with spin–orbit coupling, so its gap with that may be too wide."]}, "run_times": {"this_property": ["HSE06 single point with band energies, 2 runs (24 atoms, 12 k-points, bands at 8 k-points, spin-polarised): 16 to 21 min each on 32 vCPUs (Intel Xeon).", "PBEsol+U single point, 2 runs (24 atoms, 4 k-points, spin-polarised): 39 s to 9.8 min each on 4 vCPUs (Intel Xeon).", "PBEsol+U search for the lowest filling of the orbitals (24 atoms, 4 k-points, spin-polarised, light settings): 5.3 min on 4 vCPUs (Intel Xeon).", "r²SCAN single point with independent-particle optics, 2 runs (24 atoms, 72 k-points, spin-polarised): 3.8 min (1 k-point for the optics, 84 empty bands) and 77 min (157 empty bands, k·p interpolation between the k-points) on 16 vCPUs (Intel Xeon).", "Together these used 42 vCPU-hours."]}}